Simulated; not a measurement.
{"formula": "Sr2La2Cu3FeO10", "space_group": "Pbam", "property": "magnetic moments under pressure", "method": {"name": "r²SCAN+U (U = 2.5 eV on Fe), from cells of slightly less and more volume with the shape and atoms relaxed, at 0 K", "program": "dft", "known_error": "In our tests of r²SCAN on three strongly magnetic metals, the net moment's fall with pressure was within 12% of the measured one in two of them, but three times too small in YFe₂, and in 29 crystals whose d ln m/d ln V was 1 or more, another meta-GGA found no magnetic order in half, and typically differed by a factor of two in the rest."}, "notes": ["The remaining notes are on the crystal's structure and ground state.", "r²SCAN+U can choose the wrong magnetic order, or give one to a crystal that really has none."], "caution": "The crystal's structure or ground state is in some doubt; see the notes after the results.", "structure": {"cell": {"a": 10.75, "b": 10.747, "c": 3.891}, "sites": [["Sr", "4g", 0.0247, 0.2535, 0], ["La", "4g", 0.2434, 0.529, 0], ["Cu", "2b", 0, 0, 0.5], ["Cu", "4h", 0.2242, 0.777, 0.5], ["Fe", "2d", 0, 0.5, 0.5], ["O", "2a", 0, 0, 0], ["O", "2c", 0, 0.5, 0], ["O", "4g", 0.2232, 0.7807, 0], ["O", "4h", 0.1038, 0.6526, 0.5], ["O", "4h", 0.1283, 0.114, 0.5], ["O", "4h", 0.1607, 0.4061, 0.5]], "relaxed_in": "r²SCAN+U (U = 2.5 eV on Fe)", "starting_structure": "a calculated one from the Materials Project"}, "values": {"log_moment_slope_with_log_volume": 0.42, "hydrostatic_bulk_modulus_GPa": 144}, "ground_state": {"method": "r²SCAN+U", "program": "dft", "energy_above_hull_meV_per_atom": 0, "magnetic_order": "antiferromagnetic"}, "notes_on_the_results": {"notes": ["With 2% less and more volume (steps of 0.02 in ln V), and the shape and atoms relaxed, in the same magnetic order, the pressure changes by +3.01 and −2.75 GPa, which is a bulk modulus of 144 GPa. Each 1% of volume changes a by 0.39%, b by 0.38% and c by 0.23%.", "The integral of the spin density's size, which is 0.29 μB per atom, changes by −0.85% when squeezed and by +0.83% when stretched, so d ln m/d ln V is 0.42.", "The remaining notes are on the crystal's structure and ground state.", "The crystal comes out as a metal with its U, which suits insulators: a U favours moments, and an order of charges or orbitals that would open a gap can be missed."]}, "run_times": {"this_property": ["r²SCAN+U relaxation in a fixed cell, 6 runs (72 atoms, 120 k-points, spin-polarised): from 4.0 min (3 steps) to 11 min (5 steps) on 16 vCPUs (Intel Xeon), summing to 44 min."]}}